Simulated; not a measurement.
{"material": "amorphous SiO₂/largely crystalline HfO₂ with an oxide layer of Hg", "family": "dipole layers between amorphous silica and largely crystalline hafnia", "design": {"dopant": "Hg", "codopant": null, "share": 50}, "added_cations_1e14_per_cm2": {"Hg": 7.26}, "method": "Learned potentials made this structure. NEP89 quenched the two films, and PET-MAD relaxed them, and then, with every mass set to 25 u, melted the middle of the stack at 5000 K, held it at 3200 K for 4.5 ps, cooled it to 1400 K in 9 ps and then to 100 K, and relaxed it. r²SCAN at 500 eV (PAW, Γ point, dipole correction) then relaxed it for up to 12 steps, towards 0.12 eV/Å. Atoms tagged 0 stayed where the potentials put them, and those tagged 2 moved as one body. The undoped stacks' and crystalline oxides' values were calculated beforehand in the DFT code, with the same PAW files. A threshold shift is the vacuum step of a blank, which is the same stack with a layer of HfO₂, less this stack's.", "check_against_measurements": "This method missed its check: for six elements, differences between mean shifts were 0.32 V off, where 0.25 was allowed and predicting no change gives 0.44. That supports a large change's direction, and not its size. The other quantities are unchecked. No measured shift was compared for Hg.", "limits": "There is no silicon channel, gate metal or fixed charge, and the layer was put at the interface by hand. The potentials have no explicit long-range electrostatics. PET-MAD's energies favour large dipoles more than r²SCAN's do, so it probably exaggerates differences between layers. The slab's free faces can set its gap. The melt's height is fixed by an assumed volume for each oxide, which the added thickness mostly repeats.", "note": "This is one small glass. Its step scatters from glass to glass by 0.6 to 1.2 V, depending on the layer, so only the mean of many is a prediction. A state's shares are as the DFT code divides it among the atoms, and another division would give other shares.", "zero_of_the_shifts": "The blank only adds HfO₂ to HfO₂, which should shift nothing, yet its vacuum step lies 0.26 ± 0.05 V from that of the stack with no layer, for an unknown cause. So the zero of these shifts is unsure by about that much, and those from the blank were mostly more negative than the measured ones.", "r2SCAN": {"vacuum_step_hafnia_less_silica_eV": 0.538, "slab_gap_eV": 1.243, "highest_filled_state_shares": {"O": 0.95, "Si": 0.0, "Hf": 0.05, "Hg": 0.0}, "lowest_empty_state_shares": {"O": 0.52, "Si": 0.01, "Hf": 0.02, "Hg": 0.45}, "threshold_shift_V": -2.131, "largest_force_left_eV_per_angstrom": 0.06, "dopants": {"Hg": {"effective_coordination_number": 2.56, "oxygen_bond_angstrom": 2.101, "share_of_its_oxygens_on_Si": 0.25, "share_of_its_oxygens_on_Hf": 0.67}}, "Si_O_Si_bridges": 47, "oxygens_on_one_Si": 2, "O_O_bonds": 0}, "structure_from_the_learned_potentials": {"cell_angstrom": [10.5, 10.5, 29.0], "elements": "O O O Si O O Si O O Si Si Si O O Si Si O Si O Si O Si Si Si O O Si O Si O O O Si Si O O Si O O Si O O Si O O O O O O O O O O Si O Si Si O O Si O O O O O O O O Si O O O O O O O Hf Hf Hf Hf Hf Hf O Hf O Hf O O O O Hf O Hf O O O Hf O O Hf O O O O O O Hf Hf O O O O Hf Hf O O O O O O O O O O Hf O O O O O Hf Hf Hf Hf O Hf O Hf O O O O O Hf Hg O Hg O Hg O O Hg O Hg Hg O Hg O O Hg", "tags": "1001000010000011101111011111001000101000010000101111001100011000011101012112222121111112122211222211221111112121212121112122212122112222121212211111111111111111", "positions_angstrom": [[1.401, 10.282, 12.688], [1.394, 6.51, 7.421], [8.62, 4.161, 5.164], [0.383, 6.611, 11.047], [8.257, 10.079, 8.704], [5.277, 7.773, 5.636], [3.845, 8.242, 6.204], [9.301, 0.424, 6.602], [5.061, 8.361, 10.148], [4.896, 7.31, 8.914], [1.675, 0.043, 8.789], [8.517, 4.153, 8.292], [9.757, 8.275, 7.335], [2.667, 0.768, 7.752], [8.376, 9.971, 10.376], [7.004, 2.272, 11.044], [5.661, 2.386, 11.976], [6.628, 7.547, 6.49], [4.229, 5.982, 9.618], [2.673, 0.218, 11.809], [4.041, 2.244, 9.911], [7.361, 7.589, 12.339], [4.367, 3.67, 6.206], [4.621, 8.325, 11.717], [9.899, 10.069, 10.971], [9.811, 5.518, 11.634], [8.336, 4.983, 11.198], [0.422, 7.883, 12.074], [2.022, 5.938, 6.039], [6.277, 7.185, 8.056], [7.89, 8.573, 11.111], [3.202, 4.806, 6.072], [3.911, 0.792, 6.742], [8.727, 9.536, 7.253], [6.536, 2.606, 9.52], [3.847, 7.892, 7.808], [0.021, 9.456, 12.363], [3.892, 2.138, 5.784], [4.679, 3.568, 7.796], [0.535, 7.675, 8.142], [0.061, 2.708, 6.333], [8.024, 3.425, 11.611], [7.195, 4.681, 5.834], [7.486, 8.92, 6.422], [1.434, 8.998, 8.386], [0.747, 5.16, 5.322], [10.03, 0.89, 16.221], [3.81, 9.864, 5.961], [10.482, 7.133, 9.573], [7.583, 0.757, 11.028], [5.895, 8.204, 12.686], [3.107, 1.73, 12.247], [7.202, 4.192, 7.372], [10.064, 4.243, 5.983], [7.245, 6.05, 11.762], [3.394, 5.731, 11.009], [5.148, 2.332, 8.724], [7.341, 6.294, 5.773], [0.371, 0.977, 8.588], [4.142, 2.705, 11.458], [2.263, 0.104, 10.271], [2.702, 7.331, 5.449], [9.688, 4.899, 7.435], [8.979, 2.593, 8.408], [5.714, 4.137, 5.356], [1.787, 5.812, 10.884], [3.784, 4.279, 11.634], [8.265, 5.001, 9.604], [9.943, 1.676, 7.457], [3.754, 6.974, 12.002], [5.21, 1.019, 7.738], [3.894, 9.703, 12.105], [10.006, 0.878, 23.836], [1.269, 9.641, 18.093], [9.98, 1.879, 19.965], [1.257, 3.272, 21.82], [3.01, 4.689, 22.302], [1.257, 2.026, 23.408], [8.263, 7.271, 23.411], [10.017, 5.632, 18.442], [6.509, 4.69, 22.301], [8.256, 3.01, 19.744], [8.276, 6.809, 18.015], [8.26, 8.213, 19.61], [1.244, 4.311, 18.222], [3.016, 0.505, 18.463], [6.498, 9.657, 20.134], [8.268, 8.52, 21.829], [10.04, 4.434, 20.17], [1.259, 5.799, 22.021], [10.01, 9.935, 22.314], [1.26, 8.521, 21.828], [1.251, 3.015, 19.737], [1.27, 6.83, 18.094], [10.013, 8.567, 23.791], [3.008, 8.569, 23.784], [8.258, 2.024, 23.406], [3.007, 3.322, 23.776], [6.516, 7.138, 19.812], [6.508, 5.593, 18.331], [10.008, 3.32, 23.782], [4.758, 0.551, 22.017], [10.04, 9.67, 20.118], [8.225, 1.638, 18.141], [8.264, 9.636, 18.161], [4.769, 9.629, 18.106], [4.765, 8.234, 19.616], [3.003, 5.64, 18.483], [4.76, 5.803, 22.013], [2.966, 5.239, 16.301], [6.506, 3.32, 23.772], [2.988, 4.427, 20.17], [3.006, 9.937, 22.31], [6.545, 0.421, 18.539], [3.013, 6.126, 23.83], [6.496, 4.423, 20.121], [8.26, 0.547, 22.022], [10.006, 7.144, 19.868], [8.303, 4.331, 18.286], [3.042, 1.9, 19.932], [3.008, 0.881, 23.832], [4.734, 6.816, 18.064], [1.256, 0.549, 22.023], [4.756, 3.277, 21.818], [6.508, 9.938, 22.31], [6.537, 1.854, 20.014], [6.51, 6.127, 23.829], [4.715, 4.31, 18.236], [8.264, 3.272, 21.82], [8.261, 5.8, 22.018], [9.998, 0.449, 18.492], [4.798, 3.007, 19.73], [4.757, 2.027, 23.402], [4.761, 7.273, 23.408], [10.009, 6.125, 23.834], [10.01, 4.687, 22.306], [3.013, 7.16, 19.904], [1.26, 7.272, 23.412], [1.241, 1.609, 18.231], [6.511, 8.569, 23.782], [3.004, 9.694, 20.095], [4.759, 8.525, 21.826], [6.506, 0.88, 23.83], [1.265, 8.271, 19.622], [3.055, 3.201, 16.105], [6.6, 4.917, 16.256], [3.017, 7.073, 15.509], [3.051, 1.176, 16.222], [8.708, 6.1, 15.054], [9.974, 5.002, 16.227], [3.004, 9.015, 14.962], [9.996, 2.959, 16.206], [9.727, 9.731, 13.735], [1.265, 10.305, 15.472], [6.529, 2.91, 16.18], [4.858, 1.609, 18.171], [8.176, 10.372, 14.914], [8.125, 7.556, 13.748], [6.561, 0.665, 16.023], [4.726, 10.113, 15.555]]}, "structure_after_r2SCAN": {"cell_angstrom": [10.5, 10.5, 29.0], "elements": "O O O Si O O Si O O Si Si Si O O Si Si O Si O Si O Si Si Si O O Si O Si O O O Si Si O O Si O O Si O O Si O O O O O O O O O O Si O Si Si O O Si O O O O O O O O Si O O O O O O O Hf Hf Hf Hf Hf Hf O Hf O Hf O O O O Hf O Hf O O O Hf O O Hf O O O O O O Hf Hf O O O O Hf Hf O O O O O O O O O O Hf O O O O O Hf Hf Hf Hf O Hf O Hf O O O O O Hf Hg O Hg O Hg O O Hg O Hg Hg O Hg O O Hg", "tags": "1001000010000011101111011111001000101000010000101111001100011000011101012112222121111112122211222211221111112121212121112122212122112222121212211111111111111111", "positions_angstrom": [[1.487, 10.242, 12.587], [1.394, 6.51, 7.421], [8.62, 4.161, 5.164], [0.435, 6.537, 10.996], [8.257, 10.079, 8.704], [5.277, 7.773, 5.636], [3.845, 8.242, 6.204], [9.301, 0.424, 6.602], [5.083, 8.368, 10.117], [4.896, 7.31, 8.914], [1.675, 0.043, 8.789], [8.517, 4.153, 8.292], [9.757, 8.275, 7.335], [2.667, 0.768, 7.752], [8.414, 9.956, 10.366], [7.037, 2.256, 11.034], [5.694, 2.352, 11.964], [6.628, 7.547, 6.49], [4.254, 5.971, 9.596], [2.749, 0.262, 11.759], [4.052, 2.28, 9.912], [7.376, 7.589, 12.308], [4.367, 3.67, 6.206], [4.64, 8.359, 11.686], [9.965, 9.99, 10.89], [9.832, 5.493, 11.601], [8.343, 4.983, 11.19], [0.579, 7.822, 11.971], [2.022, 5.938, 6.039], [6.277, 7.185, 8.056], [7.886, 8.573, 11.068], [3.202, 4.806, 6.072], [3.911, 0.792, 6.742], [8.727, 9.536, 7.253], [6.548, 2.579, 9.51], [3.847, 7.892, 7.808], [0.138, 9.374, 12.262], [3.892, 2.138, 5.784], [4.679, 3.568, 7.796], [0.535, 7.675, 8.142], [0.061, 2.708, 6.333], [8.041, 3.423, 11.596], [7.195, 4.681, 5.834], [7.486, 8.92, 6.422], [1.434, 8.998, 8.386], [0.747, 5.16, 5.322], [10.442, 0.911, 15.787], [3.81, 9.864, 5.961], [10.491, 7.074, 9.54], [7.671, 0.765, 11.033], [5.902, 8.184, 12.652], [3.118, 1.777, 12.232], [7.202, 4.192, 7.372], [10.064, 4.243, 5.983], [7.252, 6.053, 11.717], [3.424, 5.734, 10.989], [5.148, 2.332, 8.724], [7.341, 6.294, 5.773], [0.371, 0.977, 8.588], [4.185, 2.73, 11.463], [2.313, 0.141, 10.231], [2.702, 7.331, 5.449], [9.688, 4.899, 7.435], [8.979, 2.593, 8.408], [5.714, 4.137, 5.356], [1.819, 5.708, 10.821], [3.882, 4.315, 11.643], [8.259, 4.998, 9.595], [9.943, 1.676, 7.457], [3.709, 7.04, 11.924], [5.21, 1.019, 7.738], [4.023, 9.81, 11.985], [10.432, 0.858, 23.338], [1.688, 9.608, 17.593], [10.386, 1.863, 19.477], [1.683, 3.251, 21.322], [3.435, 4.668, 21.803], [1.683, 2.006, 22.91], [8.689, 7.25, 22.913], [10.46, 5.609, 17.953], [6.935, 4.669, 21.802], [8.671, 3.005, 19.25], [8.712, 6.809, 17.484], [8.689, 8.206, 19.108], [1.684, 4.275, 17.724], [3.436, 0.502, 18.018], [6.921, 9.625, 19.631], [8.694, 8.5, 21.33], [10.466, 4.41, 19.659], [1.684, 5.779, 21.522], [10.436, 9.914, 21.816], [1.686, 8.5, 21.329], [1.667, 2.99, 19.259], [1.71, 6.813, 17.594], [10.439, 8.547, 23.292], [3.434, 8.549, 23.286], [8.684, 2.003, 22.908], [3.432, 3.301, 23.278], [6.951, 7.115, 19.302], [6.928, 5.585, 17.858], [10.433, 3.299, 23.283], [5.184, 0.53, 21.519], [10.454, 9.64, 19.606], [8.629, 1.631, 17.654], [8.67, 9.624, 17.638], [5.192, 9.604, 17.606], [5.188, 8.212, 19.132], [3.437, 5.616, 18.009], [5.186, 5.783, 21.514], [3.413, 5.184, 15.856], [6.932, 3.3, 23.274], [3.425, 4.399, 19.669], [3.432, 9.917, 21.812], [6.952, 0.423, 18.074], [3.439, 6.106, 23.331], [6.919, 4.41, 19.616], [8.686, 0.527, 21.523], [10.429, 7.12, 19.36], [8.723, 4.323, 17.773], [3.456, 1.881, 19.477], [3.434, 0.86, 23.334], [5.154, 6.807, 17.568], [1.682, 0.528, 21.525], [5.182, 3.256, 21.319], [6.934, 9.918, 21.811], [6.954, 1.845, 19.534], [6.936, 6.106, 23.33], [5.155, 4.281, 17.727], [8.69, 3.251, 21.321], [8.687, 5.78, 21.519], [10.396, 0.451, 18.018], [5.211, 2.995, 19.253], [5.183, 2.006, 22.904], [5.187, 7.253, 22.909], [10.435, 6.104, 23.335], [10.436, 4.666, 21.807], [3.439, 7.133, 19.417], [1.686, 7.251, 22.914], [1.662, 1.582, 17.77], [6.937, 8.548, 23.283], [3.43, 9.66, 19.596], [5.185, 8.505, 21.327], [6.932, 0.86, 23.332], [1.689, 8.241, 19.135], [3.439, 3.152, 15.714], [6.997, 4.928, 15.754], [3.394, 7.014, 15.104], [3.44, 1.136, 15.791], [8.989, 6.108, 14.849], [10.464, 5.003, 15.759], [3.372, 8.933, 14.535], [10.46, 2.968, 15.769], [9.863, 9.52, 13.628], [1.653, 10.195, 15.216], [6.878, 2.93, 15.747], [5.25, 1.597, 17.716], [8.439, 10.384, 14.733], [8.149, 7.563, 13.685], [6.836, 0.736, 15.672], [5.068, 10.035, 15.198]]}, "run_times": ["melt and quench of 2 cells with the learned potential PET-MAD, 64 runs (160 atoms): 2,447 to 7,797 s each on 4 vCPUs (AMD EPYC, Intel Xeon).", "r²SCAN relaxation, 121 runs (160 atoms): 114 to 1,939 s each on 16 vCPUs (AMD EPYC, Intel Xeon).", "HSE06 single point, 3 runs (160 atoms): 553 to 1,151 s each on 16 vCPUs (AMD EPYC, Intel Xeon)."]}